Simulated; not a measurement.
{"formula": "Fe2MnSi", "space_group": "Fm-3m", "property": "thermal expansion", "method": {"name": "the quasi-harmonic approximation to first order (Grüneisen's relation), by finite displacements in r²SCAN", "program": "The DFT code for the forces and stresses, with our own scripts for the phonons and their sums", "known_error": "In our test of r²SCAN on 24 metals, mostly elements, the mean coefficient near 300 K was typically 10% from the measured one, and nine in ten were within 27%."}, "notes": ["The phonons are frozen waves at 2 special wavevectors, in supercells of up to 16 atoms, with the crystal pulled and pushed by up to 0.8%.", "The modes and the stiffness are kept as at 0 K, so above 300 K a real crystal's coefficient usually rises further than these do.", "The full quasi-harmonic approximation, which lets the crystal soften as it swells, is no surer than the first order. Here the full approximation takes each frequency as a straight line in the strain. In our test on seven cubic crystals, a fifth to a third of its rise over the first-order value came from that simplification.", "In our test, a finer set of wavevectors typically moved the Grüneisen parameter of a group of modes by under 0.1, but by up to 0.4, and its mean frequency by up to 6%.", "The listed modes are at the volume of 0 K, and their Grüneisen parameters are for pressure from all sides. A single mode's is less sure than a group's, above all at a low frequency.", "Left out are defects, melting and other changes of phase, and any anharmonicity beyond the modes' shift with strain.", "The spins are held in their order of 0 K at every temperature, so the change of volume as that order is lost, as in Invar, is left out too, as is their heat capacity.", "In our test the first-order coefficient in plain r²SCAN was 15% too low for Ti, and 11% for Cu.", "In our test of r²SCAN on magnetic metals, the mean coefficient was 1% too high for Fe, 18% too high for Co, 19% too low for Ni (against values from memory), and 2.4 times the measured one for Cr, which is near its Néel point.", "A mean coefficient is over the directions, and at one temperature unless a range is named. The bulk moduli are Reuss's bound. Those at 0 and 300 K are the static lattice's at those temperatures' volumes, so they have only the softening that comes from swelling. The modes are grouped by frequency, and their Grüneisen parameters are weighted by heat capacity. Those, the thermal pressures and any compliances are at the volume of 0 K with zero-point motion, and the mean coefficient is the thermal pressure over three times the modulus there.", "Wavevectors q are in the reciprocal axes of the conventional cell.", "The remaining notes are on the crystal's structure and ground state.", "A real form can lie above another if it is made at high pressure or temperature. DFT can also misrank two forms, as r²SCAN puts rutile above anatase, and hcp Co above bcc.", "r²SCAN puts the magnetic metals Cr, Fe and Co too low in energy beside many of their compounds, so one that has been made can seem unstable, most of all where that element is among its competing phases.", "r²SCAN can give a metal moments that are too large, or that the real one lacks, and can choose the wrong order."], "caution": "Some of these results are doubtful; see the notes after them.", "values": {"mean_linear_expansion_at_300_K_1e-6_per_K": 9.5, "mean_linear_expansion_by_temperature_1e-6_per_K": {"100 K": 3.9, "200 K": 8.0, "300 K": 9.5, "400 K": 10.2, "500 K": 10.5, "700 K": 10.9, "1000 K": 11.2, "1300 K": 11.5}, "mean_linear_expansion_from_300_to_1000_K_1e-6_per_K": 10.7, "fully_quasi_harmonic_expansion_at_300_K_1e-6_per_K": 10.1, "electrons_part_of_expansion_1e-6_per_K": 0.2, "mean_gruneisen_parameter_at_300_K": 1.77, "mean_frequency_by_third_of_the_modes_cm-1": {"lowest": 186, "middle": 267, "highest": 348}, "gruneisen_parameter_by_third_of_the_modes": {"lowest": 1.7, "middle": 1.8, "highest": 1.9}, "part_of_mean_expansion_by_third_of_the_modes_1e-6_per_K": {"lowest": 3.2, "middle": 3.1, "highest": 3.1}, "thermal_pressure_at_300_K_MPa_per_K": 6.0, "zero_point_swelling_percent_of_volume": 0.62, "volume_at_300_K_Å3_per_atom": 10.92, "density_at_300_K_g_per_cm3": 7.4, "static_bulk_modulus_GPa": 217, "bulk_modulus_at_0_K_GPa": 209, "bulk_modulus_at_300_K_GPa": 203, "heat_capacity_at_constant_pressure_at_300_K_J_per_K_mol_atoms": 22.4, "specific_heat_at_300_K_J_per_g_K": 0.46, "electrons_part_of_heat_capacity_J_per_K_mol_atoms": 0.4, "calculated_wavevectors": [{"at": "q = (1/4, 1/4, 1/4)", "percent_of_zone": 25.0, "modes_as_cm-1_and_gruneisen_parameter": [[102, 1.6], [102, 1.6], [156, 3.0], [244, 1.42], [254, 1.73], [254, 1.73], [300, 1.85], [300, 1.85], [309, 1.53], [335, 2.62], [366, 1.73], [366, 1.73]]}, {"at": "q = (3/4, 1/4, 1/4)", "percent_of_zone": 75.0, "modes_as_cm-1_and_gruneisen_parameter": [[176, 1.68], [180, 1.63], [217, 1.49], [223, 1.49], [223, 1.53], [250, 1.74], [278, 1.91], [294, 1.83], [304, 1.69], [346, 2.27], [372, 1.87], [375, 1.87]]}]}, "measured": ["Measured: volume 10.92 Å³/atom (diffraction)."], "structure": {"cell": {"a": 5.57}, "sites": [["Fe", "8c", 0.25, 0.25, 0.25], ["Mn", "4a", 0, 0, 0], ["Si", "4b", 0.5, 0.5, 0.5]], "relaxed_in": "r²SCAN", "starting_structure": "a calculated one from the Materials Project"}, "ground_state": {"method": "r²SCAN", "program": "dft", "energy_above_hull_meV_per_atom": 85, "magnetic_order": "antiferromagnetic"}, "notes_on_the_results": {"notes": ["Those differ slightly, which adds to the error of any difference between the runs, and can by itself fail a check.", "The wavevectors were chosen by the learned potential PET-OMat, which gives 8.6 × 10⁻⁶/K for the mean coefficient at 300 K, on a structure that the potential relaxed and DFT didn't. In our tests such a set typically missed a denser one's mean coefficient by 1%, and one time in ten by 4%.", "No mode at these wavevectors has a negative Grüneisen parameter.", "In DFT the crystal has no imaginary mode at the wavevectors that were calculated for these numbers, near the volume that zero-point motion gives it. The electrons are smeared by 0.25 eV, which can hide an instability that comes from states near the Fermi level. The crystal is stable throughout the zone in the learned potential PET-OMat, on a structure that the potential relaxed and DFT didn't.", "A separate calculation of its harmonic spectrum, by frozen waves, found no imaginary mode at its own wavevectors.", "The remaining notes are on the crystal's structure and ground state.", "Another structure of this formula, one built by analogy with a form of Fe₂CoSi, in space group F-43m, lies 6 meV per atom below the crystal.", "In its magnetic order, a distortion strains the crystal by up to 0.4% and shifts atoms by up to 0.03 Å, which is averaged out in the structure that is given."]}, "run_times": {"this_property": ["The learned potential PET-OMat, relaxation, and quasi-harmonic phonons in supercells (4-atom unit cell): 43 s on 4 vCPUs (AMD EPYC).", "r²SCAN single point (8 atoms, 1,728 k-points, spin-polarised): 23 s on 16 vCPUs (AMD EPYC).", "r²SCAN single point, 21 runs (spin-polarised): from 12 s (8 atoms, 1,728 k-points) to 98 s (16 atoms, 180 k-points) on 16 vCPUs (Intel Xeon), summing to 17 min.", "Together these used 4.6 vCPU-hours."]}}